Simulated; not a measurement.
{"formula": "K5EuMo4O16", "space_group": "P2/m", "property": "band gap", "method": {"name": "HSE06, without phonons or spin–orbit coupling", "program": "dft", "known_error": "We have no test on trivalent europium, whose empty 4f level may set the gap, and in our tests on three chalcogenides of divalent europium, whose gaps start from 4f levels, HSE06 was 1 to 1.5 eV narrower than the measured gap."}, "notes": ["HSE06 with spin–orbit coupling isn't set up here for magnets.", "Spin–orbit coupling, which is left out, splits a partly filled f shell, and may change this gap markedly.", "Coordinates of k are in the reciprocal axes of the conventional cell.", "The remaining notes are on the crystal's structure and ground state.", "r²SCAN puts Eu's filled 4f levels too high, which narrows the gap of a compound of divalent Eu or closes it, and its volume can be 5% too small. It also binds trivalent Eu too weakly, by about 0.6 eV for each Eu atom beyond its usual error, in our test against measurement.", "r²SCAN can choose the wrong magnetic order, or give one to a crystal that really has none."], "caution": "The crystal's structure or ground state is in some doubt; see the notes after the results.", "values": {"band_gap_eV": 3.16, "gap_type": "direct", "valence_top_at": "zone-boundary point k = (0.5, 0, −0.5)", "conduction_bottom_at": "zone-boundary point k = (0.5, 0, −0.5)", "least_direct_gap_eV": 3.16, "band_gap_with_spin_orbit_eV": null}, "structure": {"cell": {"a": 7.779, "b": 6.078, "c": 9.557, "beta": 106.32}, "sites": [["K", "1a", 0, 0, 0], ["K", "2m", 0.418, 0, 0.812], ["K", "2n", 0.1524, 0.5, 0.7094], ["Eu", "1h", 0.5, 0.5, 0.5], ["Mo", "2m", 0.1911, 0, 0.4081], ["Mo", "2n", 0.2855, 0.5, 0.0952], ["O", "2m", 0.0435, 0, 0.6594], ["O", "2m", 0.2766, 0, 0.2595], ["O", "2n", 0.0964, 0.5, 0.1598], ["O", "2n", 0.4809, 0.5, 0.2543], ["O", "4o", 0.2789, 0.244, 0.5101], ["O", "4o", 0.2878, 0.2677, 0.9863]], "relaxed_in": "r²SCAN", "starting_structure": "a guess, made by putting other elements into another crystal's structure, and relaxing or resizing it with learned potentials"}, "ground_state": {"method": "r²SCAN", "program": "dft", "energy_above_hull_meV_per_atom": 0, "band_gap_eV": 0.74, "magnetic_order": "ferromagnetic", "kind_of_order_is_decided_in_this_method": false}, "notes_on_the_results": {"notes": ["Both edges belong to the majority spin.", "The conduction bands are as low at the zone-boundary point k = (0, 0, 0.5), to within 0.01 eV.", "The remaining notes are on the crystal's structure and ground state.", "Its Eu has a moment of about 6 μB, which marks it as trivalent, or nearly so. The real trivalent ion has no moment in its ground state, since its orbital moment, which is left out here, cancels its spin. r²SCAN also puts its one empty majority-spin 4f level at or just above the Fermi level, which closes any real gap or makes it far too narrow.", "The magnetic order is undecided, since the lowest states are too close to rank with confidence."]}, "run_times": {"this_property": ["HSE06 single point with band energies (26 atoms, 18 k-points, bands at 6 k-points, spin-polarised): 89 s on 16 vCPUs (Intel Xeon)."]}}